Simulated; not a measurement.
{"formula": "Ca4Fe9O17", "space_group": "C2", "property": "surface energy and work function", "of": {"face": "(1 0 0)", "terminations": ["half a plane of O, with FeO at 0.33 Å beneath it as cut", "half a plane of O, with Ca at 0.61 Å beneath it as cut"]}, "method": {"name": "r²SCAN on a slab", "program": "dft", "known_error": "In our r²SCAN tests on four faces of Fe and Ni, work functions were 0.25 to 1.0 eV too low, and Fe's mean surface energy matched measurement; other magnets' are untested."}, "notes": ["The slab was started in the crystal's magnetic order, and no other was tried at the face.", "The surface stress is rough: in our test on one face of a metal, it went from 0.8 to 1.9 N/m with the mesh and the thickness.", "The moments are sizes, for each element's outermost atoms, however deep those lie. Each is within a sphere whose radius is about 0.4 of its atom's shortest bond, so a change in that bond at the face changes the value by that alone.", "The cut leaves half of one plane on each side, and a face that ends in a whole plane can have very different values.", "The cut breaks 11.8 Fe–O (1.87 to 2.10 Å) and 8.8 Ca–O (2.29 to 2.47 Å) bonds per nm², for the two new faces together.", "The slab's two sides differ, so its energy and stress are their means, and any pair of numbers is in the order of the terminations.", "The slab's atoms weren't shaken in DFT, so any distortion that orders the orbitals at the face may have been missed. In our tests with a U on six faces whose ions have a choice of orbitals, shaking lowered two surface energies, by 12 and 23%.", "The slab is bare and stoichiometric. A learned potential (PET-OMat) chose its cut and starting positions, from which r²SCAN relaxed it, with its middle held. A reconstruction may have been missed, and no other thickness was tried.", "The remaining notes are on the crystal's structure and ground state.", "A non-collinear magnetic order, of which none was calculated, may be lower.", "Without a U, r²SCAN can turn an insulating oxide or halide with moments into a metal.", "r²SCAN can give a metal moments that are too large, or that the real one lacks, and can choose the wrong order."], "caution": "Some of these results are doubtful; see the notes after them.", "structure": {"cell": {"a": 10.365, "b": 5.972, "c": 11.395, "beta": 98.68}, "sites": [["Ca", "4c", 0.0409, 0.0004, 0.7531], ["Ca", "4c", 0.207, 0.5, 0.7453], ["Fe", "2a", 0, 0.247, 0], ["Fe", "2a", 0, 0.7517, 0], ["Fe", "2b", 0, 0.6636, 0.5], ["Fe", "4c", 0.1287, 0.4993, 0.2701], ["Fe", "4c", 0.1675, 0.1677, 0.5003], ["Fe", "4c", 0.2485, 0.0045, 0.9915], ["O", "2b", 0, 0.994, 0.5], ["O", "4c", 0.0067, 0.6538, 0.6742], ["O", "4c", 0.0992, 0.5015, 0.1026], ["O", "4c", 0.1005, 0.9948, 0.0982], ["O", "4c", 0.1346, 0.2094, 0.3296], ["O", "4c", 0.1461, 0.2569, 0.9017], ["O", "4c", 0.1533, 0.7508, 0.9028], ["O", "4c", 0.1669, 0.5031, 0.5226], ["O", "4c", 0.2141, 0.1371, 0.671]], "relaxed_in": "r²SCAN", "starting_structure": "a calculated one from the Materials Project", "slab": {"atoms": 60, "thickness_A": 10.2, "surface_cell": {"a": 5.97, "b": 11.39, "gamma": 90.0}}}, "values": {"mean_surface_energy_J_per_m2": 1.24, "work_function_eV": [4.87, 3.26], "mean_tensile_surface_stress_averaged_over_directions_N_per_m": 0.5, "outer_atoms_move_out_from_slab_middle_A": [{"O": -0.12}, {"O": -0.24}], "moment_within_spheres_of_topmost_atoms_μB": [{"Fe": 3.33, "O": 0.09}, {"Fe": 3.38, "O": 0.3}], "their_moment_within_spheres_in_the_crystal_μB": [{"Fe": 3.57, "O": 0.1}, {"Fe": 3.8, "O": 0.33}]}, "ground_state": {"method": "r²SCAN", "program": "dft", "energy_above_hull_meV_per_atom": 15, "magnetic_order": "ferrimagnetic", "kind_of_order_is_decided_in_this_method": false}, "notes_on_the_results": {"notes": ["In r²SCAN+U (U = 2.5 eV on Fe) the crystal has a gap of 0.34 eV. Here it's relaxed and cut without the U, which our slabs keep only for closed shells, or for magnets with a clear gap. The slab's d or f electrons may still have settled in other orbitals than the crystal's, which isn't checked directly.", "Another cut of this face gives 1.24 J/m², as the mean of its two sides.", "The remaining notes are on the crystal's structure and ground state.", "The magnetic order is undecided, since the lowest states are too close to rank with confidence.", "The ground state's Fermi level lies about 0.3 eV above a gap of about 0.7 eV, with 1 electron between them for every 30 atoms."]}, "run_times": {"this_property": ["The learned potential PET-OMat, first guess at the structure, which DFT may not use (30 atoms): 11 s on 4 vCPUs (AMD EPYC).", "The learned potential PET-OMat, screening and relaxations of candidate slabs, 5 runs: from 72 s (at most 96 atoms, 1 face) to 5.3 min (at most 96 atoms, 11 faces) on 16 vCPUs (AMD EPYC), summing to 13 min.", "r²SCAN relaxation in a fixed cell, 5 runs (spin-polarised, cell with vacuum): from 4.0 min (60 atoms, 28 k-points, 6 steps) to 11 min (60 atoms, 28 k-points, 7 steps) on 16 vCPUs, summing to 37 min.", "r²SCAN single point, 8 runs (spin-polarised): from 3.6 min (30 atoms, 100 k-points, cell with vacuum) to 13 min (60 atoms, 50 k-points, cell with vacuum) on 16 vCPUs, summing to 58 min.", "Together these used 29 vCPU-hours.", "These runs were for 5 cuts of its faces together."]}}